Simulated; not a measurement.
{"step": "HCOOH* → CHOH* + O*", "covered_by": "CO*, 10 in the cell, or 9.8 a nm²", "face": "Ru(0001)", "about": "Part of a network of reactions for the thermal atomic layer deposition of Ru on itself. The slab was cut from the crystal at rev-vdW-DF2's lattice (a = 2.711, c = 4.276 Å), and is 6.4 Å thick, with its lowest 50% of atoms held. In rev-vdW-DF2's tests of this slab with Cl, CO and an adatom, a finer k-mesh than the energies' moved an energy of adsorption by up to 0.01 eV (0.5%), a wider cell (where the site was the same) by 0.01 eV (0.6%), and more held layers by 0.07 eV (3.3%), where the percentages are of those energies' mean size.", "method": "Plane-wave PAW DFT in our DFT code. rev-vdW-DF2 made the structures and vibrations, from starts that learned potentials proposed, and r²SCAN+rVV10, optB88-vdW and RPBE are single points on those structures. optB88-vdW is close kin to rev-vdW-DF2, so their agreement shows little. RPBE has no dispersion, so it binds large fragments too weakly, to the slab and to each other. A star marks what is adsorbed. Energies are electronic, with no zero-point energy unless they say so. PET-MAD ran with D3 dispersion. The slab is Ru64, with its lowest 32 atoms held, in a cell of 1.02 nm² by 25 Å, with a dipole correction. Its k-mesh is 2×2 shifted for structures and 3×3 shifted for energies, which are extrapolated from a Gaussian smearing of 0.2 eV. Each energy had a search for lower electronic states. rev-vdW-DF2's also tested for a magnet, and the other methods have spin only where it found one. In a bond or a structure the slab's atoms are marked (s) and the layer's (l), and z is from the slab's highest atom under the layer alone. Atoms count as bonded within 1.22 times the sum of their covalent radii plus 0.1 Å, and hollows of different stacking aren't told apart. Wavenumbers are with the slab held still, so by the reduced mass the stretch of a bond to one of its atoms is too low, by up to about half where that atom is much the lighter. The layer is held still too, so the stretch of a heavy atom's bond to one of its light atoms can be several times too low. The layer's copies are spectators, and whatever the equation names is added to them. Every structure has that same count, which stay whole on the slab but are arranged anew, and its energy is taken against the layer alone, as its own search arranged it, which needn't be the lowest way. What is added can squeeze the spectators into the rest of a small cell, which can cost more than on a wide face at this coverage. Only a metal atom that is added, bare or in a complex, may bond to spectators, and not if one of its ligands is their like. Any other bond to one counts as another species, and so as another step. Whether such a layer would form, or last at a process's temperature, isn't tested here. Each reactant and product is at its lowest found, in a cell of its own with the whole layer.", "the_layer_alone_in_rev-vdW-DF2": {"copies_by_their_bonds": {"C to 3 Ru": 7, "C to 1 Ru": 3}}, "search": "The learned potential PET-MAD began 18 scans and 40 guesses with the bonds half made, tried tops in 112 further arrangements of the spectators, and refined the lowest. DFT tried 2 of its lowest paths, and a lower one may exist. Moves between sites, of the spectators too, are taken to be faster than the step.", "known_errors": ["Against 15 barriers of small molecules on Ru, Rh, Ir and NiAl, derived from measurements (three are those of functionals that match molecular beams, one of them RPBE), the mean absolute error was 0.41 eV (46% of the mean size) in rev-vdW-DF2, 0.50 (55%) in r²SCAN+rVV10, 0.35 (39%) in optB88-vdW and 0.16 (18%) in RPBE. On average rev-vdW-DF2 put the 7 from the gas 0.56 eV (77%) too low, the 5 splittings on the surface 0.29 eV (31%) too low and the 3 recombinations 0.28 eV (22%) too high. In rev-vdW-DF2, 29 differences between them of over 0.2 eV (0.87 on average) were 58% off, and 86% had the right sign. So rev-vdW-DF2 missed our pass mark (0.2 eV and 25%, with differences under 50% off and 85% right in sign). RPBE met it. Trends between faces are barely tested. No measured case had a halogen, a precursor or a large ligand, or was on Mo or a silicide.", "That check is of clean faces. Among spectators only two values were checked, water's binding among O on Ru and CO's barrier to burning among O on Rh (with 0.44 of a layer, against the measured 0.5), and the mean absolute error was 0.18 eV (20% of the mean size) in rev-vdW-DF2, 0.33 (37%) in r²SCAN+rVV10, 0.18 (21%) in optB88-vdW and 0.27 (30%) in RPBE. These are too few for a pass.", "A lower arrangement may exist. A fragment that is no step's reactant has seldom had such a start.", "Of 161 random states and tops on covered faces, a search twice as long from another seed found one lower by over 0.1 eV for 29 (18%), by 1.12 eV at most, and only a higher one for 25. It found one for 1 of the 2 that had none.", "In 14 random cases with no spin in the narrower cells, VASP's r²SCAN+rVV10 gave the saddles' heights over their two ends within 0.008 eV of this program's on average (1.0% of their mean size), and 0.04 eV at worst."], "outcome": "The top is a saddle that was converged on DFT's forces, with a negative curvature along its mode. DFT relaxations from its two sides gave the structures before and after it. Those could stop at 0.05 eV/Å, so either may be a shelf and no true minimum.", "top_above_the_reactants_eV": {"covered": {"rev-vdW-DF2": 1.45, "r²SCAN+rVV10": 1.5, "optB88-vdW": 1.55, "RPBE": 1.88, "range": "0.43 eV, 27% of their mean size (0.10 eV without RPBE)"}, "clean": {"rev-vdW-DF2": 0.59, "r²SCAN+rVV10": 0.55, "optB88-vdW": 0.63, "RPBE": 0.9}}, "top_above_the_free_molecule_eV": {"covered": {"rev-vdW-DF2": 0.25, "r²SCAN+rVV10": 0.09, "optB88-vdW": 0.28, "RPBE": 1.79, "range": "1.70 eV, 282% of their mean size (0.19 eV without RPBE)", "signs": "agree"}, "clean": {"rev-vdW-DF2": -0.25, "r²SCAN+rVV10": -0.47, "optB88-vdW": -0.23, "RPBE": 0.72}}, "top_above_the_products_eV": {"covered": {"rev-vdW-DF2": 1.45, "r²SCAN+rVV10": 1.53, "optB88-vdW": 1.48, "RPBE": 1.36, "range": "0.17 eV, 12% of their mean size (0.08 eV without RPBE)"}}, "reaction_energy_eV": {"covered": {"rev-vdW-DF2": 0.0, "r²SCAN+rVV10": -0.02, "optB88-vdW": 0.08, "RPBE": 0.52, "range": "0.54 eV, 348% of their mean size (0.10 eV without RPBE)", "signs": "too near zero to tell"}}, "rise_of_the_top_from_the_clean_face_eV": {"rev-vdW-DF2": 0.5, "r²SCAN+rVV10": 0.56, "optB88-vdW": 0.52, "RPBE": 1.08, "range": "0.58 eV, 87% of their mean size (0.06 eV without RPBE)", "signs": "agree"}, "rates": {"about": "By transition-state theory, at kT/h over the highest in free energy of the top and the two sides, with no tunnelling, diffusion or count of equivalent paths. Where two fragments meet, a constant is per site, and is to be multiplied by both coverages. The adsorbate's atoms vibrate harmonically on a rigid slab, with imaginary modes and those under 50 cm⁻¹ raised to that, which understates the entropy of what is loosely bound. They leave out the layer's own vibrations and the entropy of its arrangements.", "°C": [200, 300, 400], "forward": {"rev-vdW-DF2_zero_point_change_to_the_top_eV": -0.06, "rev-vdW-DF2_prefactor_over_the_top_at_300_°C_per_s": "4.1e+11", "log10_rate_constant_per_s": {"rev-vdW-DF2": [-3.2, -0.6, 1.2], "r²SCAN+rVV10": [-3.8, -1.1, 0.8], "optB88-vdW": [-4.3, -1.6, 0.4], "RPBE": [-7.9, -4.5, -2.1], "range": [4.7, 3.9, 3.3], "range_without_RPBE": [1.1, 1.0, 0.8]}}, "backward": {"rev-vdW-DF2_zero_point_change_to_the_top_eV": 0.01, "rev-vdW-DF2_prefactor_over_the_top_at_300_°C_per_s": "1.0e+13", "log10_rate_constant_per_s": {"rev-vdW-DF2": [-2.6, 0.2, 2.1], "r²SCAN+rVV10": [-3.4, -0.5, 1.5], "optB88-vdW": [-2.9, -0.1, 1.9], "RPBE": [-1.7, 0.9, 2.7], "range": [1.7, 1.4, 1.2], "range_without_RPBE": [0.8, 0.7, 0.6]}}, "from_the_gas": {"about": "Of an ideal gas that is trapped at every collision, and then either leaves or takes this step, on 15 sites a nm². It assumes a free way to where the path begins, which may be a ready hole in the layer, so the real chance may be orders of magnitude lower.", "collisions_per_site_and_s_at_10_Pa": [12000.0, 11000.0, 10000.0], "log10_chance_per_collision_if_the_way_in_is_free": {"rev-vdW-DF2": [-8.1, -7.6, -7.1], "r²SCAN+rVV10": [-6.5, -6.2, -6.0], "optB88-vdW": [-8.5, -7.8, -7.4], "RPBE": [-24.6, -21.1, -18.7], "range": [18.1, 14.9, 12.7], "range_without_RPBE": [2.0, 1.6, 1.4]}}}, "in_rev-vdW-DF2": {"apart": {"HCOOH*": "O to 1 Ru", "CHOH*": "C to 2 Ru; O to 1 Ru", "O*": "O to 3 Ru"}, "along_the_path": {"before": {"eV_against_the_top_on_the_structures_mesh": -1.39, "parting_O1–C2_Å": 1.24, "bonded": "O to 1 Ru"}, "top": {"eV_against_the_top_on_the_structures_mesh": 0.0, "parting_O1–C2_Å": 1.67, "bonded": "O to 3 Ru; C to 1 Ru"}, "after": {"eV_against_the_top_on_the_structures_mesh": -0.24, "parting_O1–C2_Å": 2.3, "bonded": "O to 3 Ru; C to 1 Ru"}}, "at_the_top": {"bonds_to_the_slab_Å": {"O1–Ru(s)": [2.08, 2.08, 2.08], "C2–Ru(s)": [2.11]}, "own_bonds_Å": {"O1–C2": 1.67, "C2–H3": 1.09, "C2–O4": 1.29, "O4–H5": 1.0}, "bader_charge_e": -0.36, "bader_charges_e": {"O1": -0.81, "C2": 0.78, "H3": 0.14, "O4": -1.1, "H5": 0.63}, "work_function_eV": {"the_layer_alone": 6.91, "with_it": 6.74}, "wavenumbers_cm-1": "302i 164 232 284 318 397 456 547 624 1023 1209 1320 1402 3099 3159", "to_the_nearest_spectators_Å": ["H5–O(l) 1.68", "H3–O(l) 2.06", "H3–O(l) 2.40"], "structure_Å": "O1 0.00 0.00 1.36; C2 1.16 -0.90 2.15; H3 0.55 -1.73 2.51; O4 1.78 -0.35 3.14; H5 2.54 0.26 2.95; Ru(s) 1.40 -0.81 0.05; Ru(s) 0.03 1.54 -0.04; Ru(s) -1.32 -0.80 -0.04; O(l) 4.10 0.81 2.65; O(l) -1.39 -2.44 2.59; O(l) 1.43 -3.96 2.68"}}, "doubts": ["The barrier to getting through the layer from the gas has no estimate here, and may be what limits this step."], "run_times": ["a search for a fragment's layers with the learned potential PET-MAD (104 atoms): 2,716 s on 16 vCPUs (AMD EPYC).", "anneals by molecular dynamics, and relaxations with a learned potential, and not DFT (84 atoms): 67 s on one shared H100.", "relaxations with a learned potential, and not DFT (84 atoms): 2 s on one shared H100.", "rev-vdW-DF2 relaxation of a slab in our DFT code, 4 runs (84 atoms): 60 to 220 s each on 16 vCPUs (AMD EPYC, Intel Xeon).", "rev-vdW-DF2 single point on a slab in our DFT code, with a search for lower electronic states, 4 runs (84 to 89 atoms): 28 to 347 s each on 16 vCPUs (AMD EPYC).", "a search for a fragment's poses with the learned potential PET-MAD (69 atoms): 489 s on 16 vCPUs (AMD EPYC).", "a search for a step's saddles with the learned potential PET-MAD, 2 runs (69 to 89 atoms): 1,108 to 1,863 s each on 16 vCPUs (AMD EPYC, Intel Xeon).", "a search for a fragment's poses among spectators with the learned potential PET-MAD (89 atoms): 754 s on 16 vCPUs (Intel Xeon).", "rev-vdW-DF2 search for a saddle and its ends in our DFT code, with the learned potential PET-MAD choosing the steps (89 atoms): 1,364 s on 16 vCPUs (Intel Xeon).", "r²SCAN+rVV10 single point on a slab in our DFT code, with a search for lower electronic states, 2 runs (84 to 89 atoms): 264 to 325 s each on 16 vCPUs (Intel Xeon).", "optB88-vdW single point on a slab in our DFT code, with a search for lower electronic states, 2 runs (84 to 89 atoms): 69 to 328 s each on 16 vCPUs (AMD EPYC, Intel Xeon).", "RPBE single point on a slab in our DFT code, with a search for lower electronic states, 2 runs (84 to 89 atoms): 48 to 50 s each on 16 vCPUs (AMD EPYC).", "rev-vdW-DF2 force constants of an adsorbate by finite differences in our DFT code (89 atoms): 633 s on 16 vCPUs (AMD EPYC)."]}